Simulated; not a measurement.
{"material": "amorphous SiO₂/largely crystalline HfO₂ with an oxide layer of 50% Al and 50% Hg", "family": "dipole layers between amorphous silica and largely crystalline hafnia", "design": {"dopant": "Hg", "codopant": "Al", "share": 50}, "added_cations_1e14_per_cm2": {"Al": 3.63, "Hg": 3.63}, "method": "Learned potentials made this structure. NEP89 quenched the two films, and PET-MAD relaxed them, and then, with every mass set to 25 u, melted the middle of the stack at 5000 K, held it at 3200 K for 4.5 ps, cooled it to 1400 K in 9 ps and then to 100 K, and relaxed it. r²SCAN at 500 eV (PAW, Γ point, dipole correction) then relaxed it for up to 12 steps, towards 0.12 eV/Å. Atoms tagged 0 stayed where the potentials put them, and those tagged 2 moved as one body. The undoped stacks' and crystalline oxides' values were calculated beforehand in the DFT code, with the same PAW files. A threshold shift is the vacuum step of a blank, which is the same stack with a layer of HfO₂, less this stack's.", "check_against_measurements": "This method missed its check: for six elements, differences between mean shifts were 0.32 V off, where 0.25 was allowed and predicting no change gives 0.44. That supports a large change's direction, and not its size. The other quantities are unchecked. Measured with Al alone, in other stacks: +40 mV for each 10¹⁴/cm² (Suarez-Segovia et al., IEEE Electron Device Letters), and +0.12 V for 0.56 nm of its oxide (Zheng et al., IEEE Transactions on Electron Devices, 2022). No measured shift was compared for Hg.", "limits": "There is no silicon channel, gate metal or fixed charge, and the layer was put at the interface by hand. The potentials have no explicit long-range electrostatics. PET-MAD's energies favour large dipoles more than r²SCAN's do, so it probably exaggerates differences between layers. The slab's free faces can set its gap. The melt's height is fixed by an assumed volume for each oxide, which the added thickness mostly repeats.", "note": "This is one small glass. Its step scatters from glass to glass by 0.6 to 1.2 V, depending on the layer, so only the mean of many is a prediction. A state's shares are as the DFT code divides it among the atoms, and another division would give other shares.", "zero_of_the_shifts": "The blank only adds HfO₂ to HfO₂, which should shift nothing, yet its vacuum step lies 0.26 ± 0.05 V from that of the stack with no layer, for an unknown cause. So the zero of these shifts is unsure by about that much, and those from the blank were mostly more negative than the measured ones.", "threshold_shift_of_all_cells_V": {"mean": -0.323, "standard_error": 0.075, "cells": 103, "mean_from_the_stack_with_no_layer": -0.052}, "r2SCAN": {"vacuum_step_hafnia_less_silica_eV": -1.209, "slab_gap_eV": 2.464, "highest_filled_state_shares": {"Si": 0.0, "O": 0.91, "Hf": 0.02, "Al": 0.02, "Hg": 0.06}, "lowest_empty_state_shares": {"Si": 0.02, "O": 0.53, "Hf": 0.04, "Al": 0.01, "Hg": 0.4}, "threshold_shift_V": -0.418, "largest_force_left_eV_per_angstrom": 0.5, "dopants": {"Al": {"effective_coordination_number": 4.12, "oxygen_bond_angstrom": 1.803, "share_of_its_oxygens_on_Si": 0.2, "share_of_its_oxygens_on_Hf": 0.67}, "Hg": {"effective_coordination_number": 2.54, "oxygen_bond_angstrom": 2.103, "share_of_its_oxygens_on_Si": 0.44, "share_of_its_oxygens_on_Hf": 0.56}}, "Si_O_Si_bridges": 43, "oxygens_on_one_Si": 10, "O_O_bonds": 0}, "structure_from_the_learned_potentials": {"cell_angstrom": [10.5, 10.5, 29.0], "elements": "Si Si O O Si O O Si O Si Si Si O O O O Si Si O O O O Si O O O O O Si O Si O O O O O Si O Si O Si O O O O O O O O O Si O Si Si Si Si O Si O O O O O Si Si O O O O O O Si O O O O O O Hf O O O O O Hf O O Hf O Hf O O Hf O O O Hf Hf O Hf Hf O O Hf O O O O Hf Hf O Hf Hf Hf O O O O Hf O O O O O O O Hf O Hf Hf O O Hf O O O O Hf Hf Hf O Hf O O O Al O O O O Hg Hg Al Al Al O O Hg O O O Hg", "tags": "100111101110010111010010101001011010100111000111111010001110000100111010112212212112222221111121121222211212222121211112221111112122212121211122111111111111111111", "positions_angstrom": [[5.445, 2.748, 13.013], [10.06, 7.42, 6.418], [2.42, 7.739, 7.556], [3.689, 7.99, 9.819], [9.193, 2.876, 16.468], [0.475, 3.416, 9.535], [6.079, 5.689, 10.161], [6.4, 3.985, 6.964], [5.639, 10.372, 10.842], [2.533, 1.928, 12.086], [8.057, 2.418, 11.437], [7.18, 6.887, 6.111], [9.618, 8.591, 7.469], [5.06, 0.151, 13.552], [2.889, 2.609, 8.48], [0.753, 9.558, 10.064], [0.315, 3.645, 11.135], [7.408, 4.93, 9.628], [6.654, 5.325, 6.021], [10.46, 5.177, 11.459], [2.307, 5.9, 5.76], [6.117, 7.909, 5.381], [4.935, 5.088, 11.158], [0.992, 3.598, 6.954], [4.107, 4.135, 10.14], [8.722, 7.001, 5.552], [9.733, 7.796, 11.121], [6.251, 1.048, 8.528], [8.091, 9.01, 7.834], [5.484, 4.286, 12.447], [3.432, 8.661, 8.406], [2.239, 1.0, 10.76], [8.212, 3.963, 15.82], [0.709, 1.144, 8.401], [7.59, 3.695, 10.633], [4.889, 4.062, 7.533], [9.281, 6.265, 11.233], [2.571, 5.163, 8.234], [4.986, 8.916, 6.006], [1.748, 7.611, 11.571], [1.646, 0.233, 9.427], [0.368, 9.439, 12.812], [0.806, 8.001, 5.513], [0.138, 6.085, 7.178], [6.625, 2.439, 6.383], [6.601, 8.716, 12.617], [7.999, 1.093, 10.538], [8.266, 6.208, 12.482], [9.638, 2.653, 11.825], [8.634, 5.939, 9.785], [3.329, 7.651, 11.349], [2.778, 10.134, 8.399], [0.536, 8.684, 11.418], [1.266, 2.675, 8.289], [3.678, 4.028, 8.6], [6.469, 0.862, 6.903], [4.003, 6.256, 11.737], [5.327, 9.653, 12.288], [6.974, 2.167, 12.632], [7.447, 4.266, 8.163], [7.717, 10.283, 6.847], [4.834, 8.659, 7.612], [3.55, 8.438, 5.319], [6.841, 0.222, 9.818], [1.484, 5.181, 7.009], [7.299, 7.582, 7.597], [1.724, 3.321, 11.837], [7.675, 9.425, 9.326], [8.236, 2.02, 17.554], [5.354, 0.035, 5.978], [3.927, 8.858, 12.219], [2.321, 7.546, 5.941], [2.537, 9.307, 18.254], [5.087, 2.173, 17.525], [3.733, 4.358, 23.63], [6.178, 7.852, 23.678], [7.879, 9.653, 18.082], [6.498, 6.1, 21.866], [7.615, 0.852, 22.145], [0.565, 6.383, 18.26], [3.777, 6.097, 21.669], [0.151, 9.317, 17.919], [2.634, 7.67, 20.015], [9.032, 9.6, 21.669], [7.616, 4.351, 22.152], [8.986, 7.853, 23.626], [3.732, 0.853, 23.621], [2.366, 7.849, 22.147], [6.173, 0.848, 23.67], [1.432, 4.477, 18.384], [5.18, 0.92, 19.804], [8.0, 4.365, 19.948], [9.266, 9.697, 19.562], [6.383, 6.8, 14.876], [8.98, 0.854, 23.622], [2.647, 4.425, 20.032], [7.77, 7.592, 13.782], [10.28, 6.1, 23.254], [10.369, 7.991, 19.997], [2.367, 4.352, 22.152], [5.031, 9.598, 23.249], [6.497, 2.602, 21.863], [1.252, 9.601, 21.867], [7.148, 5.615, 16.247], [2.292, 2.549, 18.281], [6.177, 4.347, 23.681], [10.21, 3.471, 17.614], [9.025, 2.606, 21.669], [5.029, 6.099, 23.257], [2.363, 0.852, 22.15], [3.776, 2.608, 21.671], [9.338, 6.15, 19.585], [7.618, 7.85, 22.151], [4.02, 2.621, 19.484], [1.248, 6.1, 21.86], [10.388, 0.968, 19.354], [3.092, 5.637, 17.828], [7.905, 7.884, 20.062], [9.156, 2.798, 19.514], [8.984, 4.358, 23.627], [3.78, 9.598, 21.665], [1.246, 2.601, 21.86], [2.661, 0.702, 19.971], [5.194, 7.809, 19.881], [2.81, 3.164, 15.711], [7.862, 0.987, 19.963], [1.535, 0.617, 18.243], [5.396, 9.639, 18.007], [10.279, 9.6, 23.256], [4.167, 5.967, 19.571], [0.928, 7.848, 23.677], [0.922, 0.852, 23.679], [5.028, 2.601, 23.256], [0.008, 4.386, 19.858], [0.927, 4.348, 23.677], [5.179, 4.738, 16.103], [3.736, 7.851, 23.62], [4.032, 9.535, 19.602], [10.278, 2.601, 23.254], [6.646, 8.007, 18.488], [5.134, 4.257, 19.542], [6.532, 0.849, 18.307], [6.502, 9.599, 21.858], [9.026, 6.102, 21.669], [8.491, 9.448, 14.793], [1.728, 1.953, 15.162], [4.123, 2.176, 12.231], [8.053, 6.455, 17.943], [8.872, 6.71, 15.346], [1.912, 0.483, 16.172], [10.018, 0.522, 13.805], [2.741, 9.128, 15.612], [4.158, 6.158, 16.463], [4.545, 3.093, 16.009], [1.271, 7.978, 18.864], [10.262, 2.115, 15.423], [1.908, 1.402, 13.504], [6.796, 0.069, 14.598], [5.485, 6.664, 17.574], [3.342, 7.252, 15.423], [5.406, 2.555, 14.598], [9.782, 8.133, 16.448]]}, "structure_after_r2SCAN": {"cell_angstrom": [10.5, 10.5, 29.0], "elements": "Si Si O O Si O O Si O Si Si Si O O O O Si Si O O O O Si O O O O O Si O Si O O O O O Si O Si O Si O O O O O O O O O Si O Si Si Si Si O Si O O O O O Si Si O O O O O O Si O O O O O O Hf O O O O O Hf O O Hf O Hf O O Hf O O O Hf Hf O Hf Hf O O Hf O O O O Hf Hf O Hf Hf Hf O O O O Hf O O O O O O O Hf O Hf Hf O O Hf O O O O Hf Hf Hf O Hf O O O Al O O O O Hg Hg Al Al Al O O Hg O O O Hg", "tags": "100111101110010111010010101001011010100111000111111010001110000100111010112212212112222221111121121222211212222121211112221111112122212121211122111111111111111111", "positions_angstrom": [[5.675, 2.791, 12.883], [10.06, 7.42, 6.418], [2.42, 7.739, 7.556], [3.651, 8.049, 9.849], [10.025, 3.374, 16.267], [0.513, 3.429, 9.53], [6.159, 5.7, 10.118], [6.4, 3.985, 6.964], [5.822, 10.506, 10.882], [2.806, 1.989, 11.961], [8.275, 2.439, 11.361], [7.18, 6.887, 6.111], [9.618, 8.591, 7.469], [5.37, 0.118, 13.614], [2.889, 2.609, 8.48], [0.796, 9.626, 10.144], [0.476, 3.628, 11.133], [7.513, 4.968, 9.611], [6.654, 5.325, 6.021], [10.567, 5.13, 11.49], [2.307, 5.9, 5.76], [6.117, 7.909, 5.381], [5.002, 5.111, 11.098], [0.992, 3.598, 6.954], [4.177, 4.128, 10.111], [8.722, 7.001, 5.552], [10.014, 7.691, 11.141], [6.251, 1.048, 8.528], [8.091, 9.01, 7.834], [5.631, 4.334, 12.358], [3.432, 8.661, 8.406], [2.368, 1.006, 10.728], [9.064, 4.418, 15.545], [0.709, 1.144, 8.401], [7.858, 3.793, 10.651], [4.889, 4.062, 7.533], [9.391, 6.21, 11.258], [2.571, 5.163, 8.234], [4.986, 8.916, 6.006], [2.02, 8.016, 11.935], [1.682, 0.259, 9.424], [-0.062, 9.458, 12.798], [0.806, 8.001, 5.513], [0.138, 6.085, 7.178], [6.625, 2.439, 6.383], [7.268, 9.092, 12.499], [8.18, 1.199, 10.354], [8.434, 6.342, 12.541], [9.85, 2.595, 11.814], [8.722, 6.004, 9.788], [3.541, 7.734, 11.423], [2.778, 10.134, 8.399], [0.644, 8.766, 11.501], [1.266, 2.675, 8.289], [3.678, 4.028, 8.6], [6.469, 0.862, 6.903], [3.986, 6.214, 11.662], [5.778, 9.705, 12.312], [7.175, 2.184, 12.524], [7.447, 4.266, 8.163], [7.717, 10.283, 6.847], [4.834, 8.659, 7.612], [3.55, 8.438, 5.319], [6.964, 0.291, 9.79], [1.484, 5.181, 7.009], [7.299, 7.582, 7.597], [1.946, 3.358, 11.732], [7.727, 9.438, 9.331], [9.1, 2.511, 17.352], [5.354, 0.035, 5.978], [4.538, 8.687, 12.234], [2.321, 7.546, 5.941], [3.463, 9.732, 18.025], [5.92, 2.674, 17.32], [4.72, 4.786, 23.369], [7.165, 8.28, 23.417], [8.788, 10.1, 17.852], [7.485, 6.528, 21.605], [8.602, 1.28, 21.885], [1.533, 6.804, 18.005], [4.764, 6.525, 21.409], [1.058, 9.694, 17.643], [3.602, 8.081, 19.748], [10.019, 10.028, 21.408], [8.602, 4.779, 21.891], [9.973, 8.28, 23.366], [4.719, 1.281, 23.36], [3.353, 8.277, 21.887], [7.16, 1.276, 23.41], [2.393, 4.884, 18.062], [6.128, 1.342, 19.563], [8.972, 4.814, 19.692], [10.197, 10.096, 19.296], [7.366, 7.564, 14.868], [9.966, 1.282, 23.361], [3.608, 4.877, 19.746], [8.721, 8.127, 13.487], [11.267, 6.528, 22.994], [11.337, 8.413, 19.755], [3.354, 4.779, 21.891], [6.018, 10.026, 22.988], [7.484, 3.03, 21.603], [2.239, 10.029, 21.607], [8.052, 6.118, 15.952], [3.194, 2.951, 18.108], [7.164, 4.775, 23.42], [11.066, 3.988, 17.369], [10.012, 3.033, 21.409], [6.016, 6.526, 22.996], [3.35, 1.28, 21.889], [4.763, 3.036, 21.41], [10.317, 6.557, 19.316], [8.605, 8.278, 21.89], [4.962, 3.064, 19.248], [2.234, 6.527, 21.6], [11.301, 1.379, 19.097], [4.059, 6.018, 17.527], [8.858, 8.299, 19.772], [10.114, 3.24, 19.271], [9.971, 4.786, 23.366], [4.766, 10.026, 21.404], [2.233, 3.028, 21.599], [3.625, 1.111, 19.74], [6.164, 8.241, 19.606], [3.418, 3.714, 15.628], [8.804, 1.41, 19.717], [2.464, 1.036, 18.048], [6.318, 10.073, 17.728], [11.266, 10.027, 22.996], [5.133, 6.381, 19.293], [1.915, 8.276, 23.416], [1.909, 1.28, 23.418], [6.015, 3.028, 22.995], [0.988, 4.802, 19.593], [1.914, 4.776, 23.417], [6.039, 5.164, 15.677], [4.722, 8.279, 23.359], [4.988, 9.95, 19.343], [11.264, 3.029, 22.993], [7.588, 8.424, 18.202], [6.102, 4.683, 19.338], [7.457, 1.289, 18.078], [7.489, 10.027, 21.597], [10.012, 6.53, 21.408], [8.971, 10.011, 14.932], [2.434, 2.395, 15.04], [4.406, 2.155, 12.055], [9.026, 6.898, 17.626], [9.866, 7.144, 14.948], [2.81, 0.961, 16.012], [10.491, 0.869, 13.924], [3.66, 9.632, 15.397], [5.104, 6.611, 16.183], [5.22, 3.577, 15.854], [2.223, 8.392, 18.611], [11.076, 2.555, 15.283], [2.321, 1.554, 13.458], [7.106, 0.197, 14.683], [6.426, 6.981, 17.372], [4.287, 7.763, 15.221], [5.617, 2.632, 14.463], [10.782, 8.467, 16.148]]}, "run_times": ["melt and quench of 2 cells with the learned potential PET-MAD, 64 runs (162 atoms): 2,296 to 6,358 s each on 4 vCPUs (AMD EPYC, Intel Xeon).", "r²SCAN relaxation, 126 runs (162 atoms): 115 to 1,462 s each on 16 vCPUs (AMD EPYC, Intel Xeon).", "HSE06 single point, 4 runs (162 atoms): 617 to 666 s each on 16 vCPUs (AMD EPYC)."]}